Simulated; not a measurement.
{"formula": "NbCuGa", "space_group": "Amm2", "property": "electric field gradients and quadrupole couplings", "method": {"name": "r²SCAN", "program": "dft", "known_error": "In our tests on 74 crystals, 83 quadrupole couplings of various elements lay typically 10% from the measured ones, and within 25% four times in five, though small ones can be far off."}, "notes": ["The gradients are for atoms at rest. Vzz is the tensor's principal value of largest size. A coupling is the size of eQVzz/h, for the isotope's tabulated quadrupole moment Q (Stone, IAEA, INDC(NDS)-0833, 2021). A site's number counts its element's sites in the structure's order."], "caution": "Some of these results are doubtful; see the notes after them.", "structure": {"cell": {"a": 7.887, "b": 5.018, "c": 8.709}, "sites": [["Nb", "4c", 0.1814, 0, 0], ["Nb", "4c", 0.3142, 0, 0.331], ["Cu", "4c", 0.2486, 0, 0.6675], ["Cu", "4d", 0, 0.2445, 0.2523], ["Ga", "2a", 0, 0, 0.4958], ["Ga", "2b", 0.5, 0, 0.8363], ["Ga", "4e", 0.5, 0.2448, 0.08]], "relaxed_in": "r²SCAN", "starting_structure": "a calculated one from the Materials Project"}, "values": {"sites": {"Nb1": {"Vzz_1e21_V_per_m2": -1.65, "asymmetry": 0.52, "isotope": "93Nb", "quadrupole_coupling_size_MHz": 12.8, "highest_NQR_line_MHz": 2.08}, "Nb2": {"Vzz_1e21_V_per_m2": -1.65, "asymmetry": 0.46, "isotope": "93Nb", "quadrupole_coupling_size_MHz": 12.8, "highest_NQR_line_MHz": 2.09}, "Cu1": {"Vzz_1e21_V_per_m2": 3.3, "asymmetry": 0.23, "Vzz_axis": "at 43° to its shortest bond (to Cu)", "isotope": "63Cu", "quadrupole_coupling_size_MHz": 17.6, "highest_NQR_line_MHz": 8.86}, "Cu2": {"Vzz_1e21_V_per_m2": 2.76, "asymmetry": 0.72, "Vzz_axis": "at 18° to its shortest bond (to Ga)", "isotope": "63Cu", "quadrupole_coupling_size_MHz": 14.7, "highest_NQR_line_MHz": 7.95}, "Ga1": {"Vzz_1e21_V_per_m2": 4.12, "asymmetry": 0.41, "isotope": "69Ga", "quadrupole_coupling_size_MHz": 17.1, "highest_NQR_line_MHz": 8.76}, "Ga2": {"Vzz_1e21_V_per_m2": 5.64, "asymmetry": 1.0, "isotope": "69Ga", "quadrupole_coupling_size_MHz": 23.3, "highest_NQR_line_MHz": 13.5}, "Ga3": {"Vzz_1e21_V_per_m2": 5.56, "asymmetry": 1.0, "isotope": "69Ga", "quadrupole_coupling_size_MHz": 23.0, "highest_NQR_line_MHz": 13.3}}}, "ground_state": {"method": "r²SCAN", "program": "dft", "energy_above_hull_meV_per_atom": 51, "magnetic_order": "none"}, "notes_on_the_results": {"notes": ["By Löwdin's projections, Cu1's d orbitals hold 9.67 electrons, and dxy + dx²−y² − (dxz + dyz)/2 − dz² is 0.00, with z along the axis of Vzz; Cu2's d orbitals hold 9.66 electrons, and dxy + dx²−y² − (dxz + dyz)/2 − dz² is −0.01, with z along the axis of Vzz. These counts move charge from anions to cations, so they compare only between sites with like neighbours, and to about 0.03 electron. A positive imbalance makes Vzz more positive, but uneven p orbitals, which aren't counted, often outweigh it.", "At Nb1, Nb2, Ga1, Ga2 and Ga3, a coarser mesh of k-points may change the gradient by up to a quarter, or by 0.04 × 10²¹ V/m² where it is small.", "Where the asymmetry is near 1, Vzz's sign and axis say little.", "The remaining notes are on the crystal's structure and ground state.", "The crystal lies 51 meV per atom above another structure of this formula, one from our own calculations in space group Cmcm."]}, "run_times": {"this_property": ["r²SCAN single point with electric field gradients (12 atoms, 1,080 k-points): 38 s on 16 vCPUs (AMD EPYC).", "r²SCAN single point with electric field gradients (12 atoms, 480 k-points): 53 s on 4 vCPUs (AMD EPYC).", "r²SCAN single point (12 atoms, 480 k-points): 1.7 min on 4 vCPUs (Intel Xeon).", "Together these used 21 vCPU-minutes."]}}